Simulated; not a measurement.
{"formula": "Ba2Mg12Ga7", "space_group": "P-3", "property": "orbital make-up of the electronic states", "method": {"name": "r²SCAN, with Löwdin's projections of the states", "program": "our DFT code", "known_error": "In our tests on 61 crystals, our DFT code and VASP agreed within 0.05 eV on a centre and 1 point on a share nine times in ten, but another choice of orbitals often changes a share by 10 to 60% of itself, and typically moves a centre by 0.1 eV, or by 0.3 for an early metal's d and 0.7 for a metal's p."}, "notes": ["Our DFT code projects the states on free atoms' orbitals, made orthogonal by Löwdin's method, and our own script averages over energy, so counts and shares are approximate.", "A shell's centre is the mean energy of the middle 80% of its filled states, over all its element's atoms, and its marks are the means around their 10% and 90% points. Its count includes its share of the bonds, so a formally empty shell has one too.", "Energies are from the Fermi level, and states are counted down to −17 eV. A shell may have gaps between its marks, so its centre is a mean and needn't be a level. Weight in a distant band can pull a mark far out, and the centre too.", "Densities of states are of both spins, and are converged to about 5%, except beside narrow peaks and in dips. Those at the Fermi level are averaged over about 0.1 eV, so beside a steep edge they take in its tail.", "The rest of the states lies in shells that aren't named, such as most elements' outer s, or in no orbital, as between the atoms. Most metals' empty p shells aren't projected on, so their neighbours' counts and shares take in part of that weight.", "The empty d shell of Ba is projected on for the shares, and not for the counts.", "The d shell of Ba is wide enough to take in part of the neighbours' states, so its weight at the Fermi level can be too high.", "These states are calculated without spin–orbit coupling, which would split Ba 5p."], "values": {"filled_shells": {"Ba 5p": {"electrons_per_atom": 6.0, "centre_eV": -13.62, "lower_mark_eV": -13.7, "upper_mark_eV": -13.3}, "Ga 4s": {"electrons_per_atom": 1.7, "centre_eV": -6.14, "lower_mark_eV": -7.5, "upper_mark_eV": -2.5}, "Ga 4p": {"electrons_per_atom": 3.6, "centre_eV": -1.82, "lower_mark_eV": -4.0, "upper_mark_eV": -0.3}}, "states_at_the_fermi_level_per_eV_per_atom": 0.45, "mean_states_per_eV_per_atom_in_ranges_from_the_fermi_level": {"−1.5 to 0 eV": 0.48, "−0.3 to 0 eV": 0.48, "0 to 0.3 eV": 0.42, "0 to 1.5 eV": 0.3}, "shares_at_the_fermi_level_percent": {"Ga 4p": 70, "Ba 5d": 12, "Ga 4s": 3, "the rest": 16}, "states_at_the_fermi_level_per_eV_per_atom_of_its_element": {"Ba 5d": 0.55, "Ga 4s": 0.035, "Ga 4p": 0.94}}, "structure": {"cell": {"a": 11.244, "c": 4.473}, "sites": [["Ba", "2d", "1/3", "2/3", 0.2461], ["Mg", "6g", 0.0491, 0.4291, 0.7491], ["Mg", "6g", 0.1174, 0.2624, 0.2504], ["Ga", "1a", 0, 0, 0], ["Ga", "6g", 0.1151, 0.7083, 0.7479]], "relaxed_in": "r²SCAN", "starting_structure": "a calculated one from the Alexandria database"}, "ground_state": {"method": "r²SCAN", "program": "our DFT code", "energy_above_hull_meV_per_atom": 21, "magnetic_order": "none"}, "notes_on_the_results": {"notes": ["Within 1.5 eV of the Fermi level the density of states, per eV and atom and averaged over about 0.1 eV, is highest (0.55) at −1.05 eV. It stays above half of that from −2.73 to +0.58 eV, which reaches beyond those 1.5 eV. Within 1.5 eV of the Fermi level it is lowest (0.19) at +0.90 eV."]}, "run_times": {"this_property": ["Our DFT code, r²SCAN single point with density of states, 2 runs (21 atoms, 128 k-points, 735-point k-mesh for the density of states): 56 to 63 s each on 16 vCPUs (AMD EPYC).", "Of these, the runs added for the analysis of the shells (methods run: r²SCAN) used 17 vCPU-minutes.", "Of these, the runs added for the analysis of the Fermi level (methods run: r²SCAN) used 15 vCPU-minutes.", "A calculation may also rest on runs that weren't added for it."]}}